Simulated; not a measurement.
{"formula": "CuNi3O4", "space_group": "Cmmm", "property": "effective masses", "method": {"name": "r²SCAN+U without spin–orbit coupling or phonons, as the bare bands' conductivity masses, averaged over each edge's carriers at 300 K", "program": "The DFT code and BoltzTraP2 26.3.1", "known_error": "We have no test on magnets, whose masses depend strongly on the functional and the U."}, "notes": ["A carrier's mass is the harmonic mean over directions.", "The distance to the next band is the least at one k-point, among the states within 0.1 eV of the edge.", "The masses are averaged over magnetic domains.", "The moments are held in their order, which a real crystal may have lost at 300 K. Another order, even of nearly the same energy, can halve or double a heavy mass.", "These masses can depend strongly on the U, and with the same U two codes differed by a quarter in one of our tests. Real carriers in such a crystal may hop as small polarons, which are left out.", "The remaining notes are on the crystal's structure and ground state.", "r²SCAN binds monovalent Cu in oxides too weakly against divalent Cu and the metal, by about 0.1 eV for each Cu atom in our test against measurement. So it makes Cu₂O unstable against CuO and Cu, though the real one is stable.", "r²SCAN+U can choose the wrong magnetic order, or give one to a crystal that really has none."], "caution": "Some of these results are doubtful; see the notes after them.", "structure": {"cell": {"a": 5.825, "b": 8.785, "c": 2.901}, "sites": [["Cu", "2a", 0, 0, 0], ["Ni", "2b", 0.5, 0, 0], ["Ni", "4f", 0.25, 0.25, 0.5], ["O", "4h", 0.236, 0, 0.5], ["O", "4i", 0, 0.2718, 0]], "relaxed_in": "r²SCAN+U (U = 2.4 eV on Ni)", "starting_structure": "a calculated one from the Materials Project"}, "values": {"electron_mass_mₑ": 2.7, "electron_masses_by_direction_mₑ": {"along c": 1.4, "along b": 3.1, "along a": 9.7}, "electron_density_of_states_mass_mₑ": 8.2, "effective_density_of_conduction_states_at_300_K_per_cm3": 5.9e+20, "distance_to_the_next_conduction_band_of_its_spin_eV": 1.6, "hole_mass_mₑ": 1.1, "hole_masses_by_direction_mₑ": {"along b": 0.54, "along c": 2.1, "along a": 2.3}, "hole_density_of_states_mass_mₑ": 1.5, "effective_density_of_valence_states_at_300_K_per_cm3": 4.4e+19, "distance_to_the_next_valence_band_of_its_spin_eV": 1.22}, "ground_state": {"method": "r²SCAN+U", "program": "dft", "energy_above_hull_meV_per_atom": 48, "magnetic_order": "antiferromagnetic", "kind_of_order_is_decided_in_this_method": false}, "notes_on_the_results": {"notes": ["The gap of these bands, 0.50 eV, is well under HSE06's, 2.47, but HSE06 can overstate the gaps of such compounds, so either may be the nearer.", "The real crystal may be a metal, without these band edges.", "The magnetic cell is twice as large as the crystal's primitive cell. That folds the bands, so the next band can be the same one, brought from another wavevector.", "The remaining notes are on the crystal's structure and ground state.", "The magnetic order is undecided, since the lowest states are too close to rank with confidence.", "The gap depends on the order: in r²SCAN+U and on the same k-points, another state, with a net moment of 1.0 μB per formula unit, has a gap that is 0.07 eV narrower.", "The crystal has moments on Cu, which has no U, and in our tests on such compounds the gap in r²SCAN+U was typically a third of HSE06's."]}, "run_times": {"this_property": ["r²SCAN+U single point with band energies, 6 runs (16 atoms, 300 k-points, spin-polarised): from 16 s (bands at 1 k-point) to 1.9 min (bands at 320 k-points) on 16 vCPUs, summing to 4.1 min.", "BoltzTraP2, band interpolation and Boltzmann transport (16 atoms, 4 bands, 627 irreducible k-points): 11 s on 4 vCPUs (AMD EPYC).", "Together these used 66 vCPU-minutes."]}}